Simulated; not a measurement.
{"formula": "GaAl3N4", "space_group": "Pmn2_1", "property": "point defect", "of": {"defect": "Ga vacancy"}, "method": {"name": "HSE06 supercell at one k-point, with the atoms held where r²SCAN left them after a search in PBEsol, and corrected for its size", "program": "VASP 6.6.1, with our DFT code for the band gap and the permittivities, and pydefect 0.10.1 for the correction", "known_error": "This sort of defect wasn't checked systematically, but donors' levels deeper than 0.1 eV were 0.3 eV from measured ones on average, and anion vacancies' 0.5 eV; it binds localised holes less deeply than our study in r²SCAN, by up to 2 eV in the widest gaps."}, "notes": ["Charges from +3 to −3 were calculated, in a supercell of 64 atoms whose images lie 9.7 Å apart. There, at one mean-value k-point, away from Γ, VASP relaxed 42 defect structures with PBEsol, and then, with r²SCAN, the best at each charge that the defect held. A relaxation stops, often at its first step in the second functional, once it is predicted to gain under 4 meV more in the first or 8 meV in the second, and that gain is counted. One that runs out of steps may have up to 50 meV left. The size correction (after Kumagai and Oba) uses a static permittivity of 8.1 to 9.4 by axis.", "At a charge of −1 or above, the vacancy's holes can bond the anions around it in many ways. So further starting structures brought those anions together, or moved one towards the empty site. The most promising new structures, if any, were also relaxed in r²SCAN, and count where it finds them clearly lower. A still lower one isn't ruled out.", "The remaining notes are on the crystal's structure and ground state.", "The gap in r²SCAN is typically 20 to 30% too narrow, by our tests."], "caution": "Some of these results are doubtful; see the notes after them.", "structure": {"cell": {"a": 6.248, "b": 5.41, "c": 5.039}, "sites": [["Ga", "2a", 0, 0.1661, 0], ["Al", "2a", 0, 0.8314, 0.4996], ["Al", "4b", 0.2499, 0.3339, 0.4995], ["N", "2a", 0, 0.1651, 0.3899], ["N", "2a", 0, 0.8248, 0.876], ["N", "4b", 0.2444, 0.6631, 0.3758]], "relaxed_in": "r²SCAN", "starting_structure": "a calculated one from the Alexandria database"}, "values": {"host_band_gap_eV": 4.96, "stable_charges": null, "transition_levels": [{"charges": "+3/-2", "above_valence_band_eV": null, "below_conduction_band_eV": null}, {"charges": "-2/-3", "above_valence_band_eV": 2.87, "below_conduction_band_eV": 2.09}]}, "ground_state": {"method": "r²SCAN", "program": "our DFT code", "energy_above_hull_meV_per_atom": 2, "magnetic_order": "none"}, "notes_on_the_results": {"notes": ["VASP then ran HSE06 on four of the defect's structures and on the perfect cell, with the atoms held. Those are the states that were stable in r²SCAN or might become so, and the hybrid hasn't tested any other charge. The valence-band top is the perfect cell's highest level, moved by r²SCAN's step from its k-point to the true top, and the gap of 5.0 eV is HSE06's by our DFT code.", "As the Fermi level rises through the gap, the defect's charge seems to go from +3 to −2, then −3. (+3/−2) isn't settled: at a charge of +2, no state was found that holds its electron, but with a calculated band mass of 0.3 free-electron masses that would be bound too tightly for a hydrogen-like model. The charge of +3 may not be stable at all, since the state at a charge of −1 may lie lower. The charge of −2 may not be stable at all, since the state at a charge of +1 may lie lower. (−2/−3) lies 2.87 eV above the valence-band top and 2.09 eV below the conduction-band bottom.", "Counting from the valence-band top, the study from r²SCAN's energies, in the same gap, has (+3/−2) unsettled at 1.17 eV; (−2/−3) at 3.20 eV. That study's energy at a charge of −2 isn't plain r²SCAN's, whose self-interaction tends to spread a carrier. The trapped hole's energy is taken from its orbital, as calculated in the same structure without that carrier. Not all of that study's levels are settled.", "At a charge of −3, its 4 nearest N (at first 1.95 Å away) move about 0.2 Å outwards. At a charge of −2, with one unpaired electron and 73% of the atoms' spin on one N, its 4 nearest N (at first 1.95 Å away) move about 0.2 Å outwards. At a charge of +3, one N atom nearby moves 2.1 Å, into the empty site, and then has 3 N at 1.57 Å.", "With self-interaction taken out, the study in r²SCAN traps a hole 3.20 eV from the valence-band top, at a charge of −2. Methods can differ by half an eV or more on such a carrier, even on one structure.", "These further numbers aren't settled. By HSE06's own states, at +3, −2 and −3, (+3/−2) lies 1.27 eV above the valence-band top.", "At a charge of +3 it has in effect become N on Ga's site beside a vacancy of N. No barrier to that change was calculated, so a plain vacancy may persist, with other levels. Only the nearest neighbours are listed, so longer bonds may be left out.", "HSE06 often makes so wide a gap too narrow, by a few tenths of an eV or, in the widest, by over 2 eV, so levels may lie further from one edge or both than is given, and one just inside the true gap may be missed."]}, "run_times": {"this_property": ["Our DFT code, r²SCAN single point (16 atoms, 54 k-points): 5 s on 4 vCPUs (AMD EPYC).", "Our DFT code, HSE06 single point (16 atoms, 36 k-points): 19 s on 16 vCPUs (AMD EPYC).", "Our DFT code, r²SCAN single point with band energies (16 atoms, 108 k-points, bands at 4 k-points): 7 s on 4 vCPUs (AMD EPYC).", "Our DFT code, r²SCAN DFPT Γ-point phonons, permittivity and Born charges with their ground state (16 atoms, 54 k-points, further k-points of its own for the field's response): 25 s on 16 vCPUs (AMD EPYC).", "pydefect, finite-size charge corrections, 56 runs: 2 to 3 s each on 4 vCPUs, summing to 2.4 min.", "Its runs, timed or not, include those on the perfect crystal, and the semilocal search for the defect's structures."]}}